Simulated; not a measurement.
{"formula": "SrPtSn3", "space_group": "I4mm", "property": "Bader charges", "method": {"name": "r²SCAN, with Bader's analysis of the density", "program": "our DFT code", "known_error": "In our tests on over 100 crystals, our DFT code's and VASP's mean charges of an element differed by 0.01 e in the median, and by about 0.3 e at most, in perchlorates, where our DFT code's match a calculation with all the electrons."}, "notes": ["Sites are numbered by element in the order of the structure's list, and are given only where an element's atoms differ by 0.05 e or more.", "A Bader charge is not an oxidation state: in a salt it's usually smaller, and in an alloy it also counts how the atoms share the space.", "Our own script averages the atoms' charges, and gives any maximum of the density on a bond between two like atoms of a non-metal or metalloid to those atoms.", "Electrons between the atoms, as in an electride, count as an atom's unless the density has a maximum there.", "The values leave out spin–orbit coupling."], "structure": {"cell": {"a": 4.851, "c": 11.167}, "sites": [["Sr", "2a", 0, 0, 0], ["Pt", "2a", 0, 0, 0.3502], ["Sn", "2a", 0, 0, 0.5832], ["Sn", "4b", 0, 0.5, 0.2481]], "relaxed_in": "r²SCAN", "starting_structure": "a calculated one from the Alexandria database"}, "values": {"mean_charges_e": {"Sr": 1.43, "Pt": -1.38, "Sn": -0.02}, "charges_of_unlike_sites_e": {"Sn1": -0.3, "Sn2": 0.12}, "mean_basin_volumes_Å3": {"Sr": 20.8, "Pt": 28.9, "Sn": 27.2}}, "ground_state": {"method": "r²SCAN", "program": "our DFT code", "energy_above_hull_meV_per_atom": 0, "magnetic_order": "none"}, "run_times": {"this_property": ["Our DFT code, r²SCAN single point with Bader charges (5 atoms, 800 k-points): 23 s on 4 vCPUs (AMD EPYC)."]}}